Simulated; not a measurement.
{"formula": "LaNi3Rh2", "space_group": "Cmmm", "property": "plasma frequency and Fermi velocity", "method": {"name": "r²SCAN", "program": "The DFT code and BoltzTraP2 26.3.1", "known_error": "In our tests on 28 metals, its plasma frequencies missed the measured ones by 13% in the median and were mostly too high, most of all in the magnets Fe and FeSn, at 1.7 and 2.6 times the measured."}, "notes": ["BoltzTraP2 interpolated the bands from 2529 irreducible k-points. The sums over the Fermi surface are at 300 K, without spin–orbit coupling. The plasma frequency is Drude's, unscreened. All electrons are taken to have one mean free path λ, which isn't calculated. Correlations that make electrons heavier are left out."], "caution": "The crystal's structure or ground state is in some doubt; see the notes after the results.", "values": {"plasma_frequency_eV": 4.2, "rms_fermi_velocity_1e5_m_per_s": 3.19, "resistivity_times_mean_free_path_1e-16_ohm_m2": 9.78, "lowest_plasma_frequency_eV": 4.02, "highest_plasma_frequency_eV": 4.33, "resistivity_times_mean_free_path_along_best_axis_1e-16_ohm_m2": 8.7, "resistivity_times_mean_free_path_along_worst_axis_1e-16_ohm_m2": 11.2}, "structure": {"cell": {"a": 5.307, "b": 8.652, "c": 3.985}, "sites": [["La", "2a", 0, 0, 0], ["Ni", "2c", 0.5, 0, 0.5], ["Ni", "4i", 0, 0.3448, 0], ["Rh", "4f", 0.25, 0.25, 0.5]], "relaxed_in": "r²SCAN", "starting_structure": "a calculated one from the Materials Project"}, "ground_state": {"method": "r²SCAN", "program": "dft", "energy_above_hull_meV_per_atom": 36, "magnetic_order": "none", "kind_of_order_is_decided_in_this_method": false}, "notes_on_the_results": {"notes": ["The plasma frequency is 4.33 eV along a, 4.25 along c and 4.02 along b, with a root mean square of 4.20. On their own k-mesh, these sums have 1.01 states per eV and atom at the Fermi level.", "The resistivity times λ is 8.70 × 10⁻¹⁶ Ω m² along c, 9.73 along a and 11.2 along b, with a harmonic mean of 9.78.", "The remaining notes are on the crystal's structure and ground state.", "The magnetic order is undecided, since the lowest states are too close to rank with confidence."]}, "run_times": {"this_property": ["r²SCAN single point with band energies, 4 runs (6 atoms, 504 k-points): from 17 s (bands at 138 k-points) to 27 s (bands at 320 k-points) on 4 vCPUs (AMD EPYC), summing to 92 s.", "r²SCAN single point with band energies, 4 runs (6 atoms, 504 k-points): from 6 s (bands at 381 k-points) to 17 s (bands at 1,265 k-points) on 16 vCPUs (AMD EPYC), summing to 51 s.", "BoltzTraP2, band interpolation and Boltzmann transport, 4 runs (6 atoms, 6 bands): from 4 s (138 irreducible k-points) to 33 s (2,529 irreducible k-points) on 4 vCPUs (Intel Xeon), summing to 50 s.", "Together these used 23 vCPU-minutes."]}}